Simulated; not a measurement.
{"formula": "AcFeTcO6", "space_group": "P312", "property": "band gap", "method": {"name": "HSE06, without phonons or spin–orbit coupling", "program": "dft", "known_error": "In our tests on 44 magnetic insulators of 3d metals, HSE06 missed the measured gap, mostly an edge of absorption, by 0.7 eV on average, and was usually too wide."}, "notes": ["Whether the gap is direct is judged in the zone of the magnetic cell, which is twice as large as the crystal's primitive cell and folds its bands.", "Spin–orbit coupling, which is left out, may change this gap.", "An atomic sphere holds only a third to three quarters of a 4d or 5d ion's spin.", "The remaining notes are on the crystal's structure and ground state.", "r²SCAN+U can choose the wrong magnetic order, or give one to a crystal that really has none."], "caution": "Some of these results are doubtful; see the notes after them.", "structure": {"cell": {"a": 5.225, "c": 5.272}, "sites": [["Fe", "1a", 0, 0, 0], ["Ac", "1d", "1/3", "2/3", 0.5], ["Tc", "1e", "2/3", "1/3", 0], ["O", "6l", 0.3464, 0.0578, 0.7936]], "relaxed_in": "r²SCAN+U (U = 2.5 eV on Fe)", "starting_structure": "a calculated one from the Alexandria database"}, "values": {"band_gap_eV": 1.4, "gap_type": "direct", "least_direct_gap_eV": 1.4, "band_gap_with_spin_orbit_eV": null, "sizes_of_the_largest_moments_within_atomic_spheres_μB": {"Fe": 4.02, "Tc": 0.54}}, "ground_state": {"method": "r²SCAN+U", "program": "dft", "energy_above_hull_meV_per_atom": 62, "band_gap_eV": 0.18, "band_gap_with_spin_orbit_eV": 0.13, "magnetic_order": "antiferromagnetic"}, "notes_on_the_results": {"notes": ["HSE06 can hold up moments and open a false gap in a compound of a 4d or 5d metal that is really a metal, as many ruthenates and molybdates are.", "HSE06 with spin–orbit coupling isn't set up here for magnets. The change that the coupling makes in r²SCAN+U would leave a gap of 1.34 eV, but what it does to this partly filled shell there needn't hold in HSE06."]}, "run_times": {"this_property": ["HSE06 single point with band energies, 2 runs (18 atoms, 32 k-points, spin-polarised): 34 s (bands at 1 k-point) and 1.9 min (bands at 20 k-points) on 32 vCPUs (Intel Xeon)."]}}